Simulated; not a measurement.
{"formula": "Ti2Cr3Fe", "space_group": "R-3m", "property": "orbital make-up of the electronic states", "method": {"name": "r²SCAN, with Löwdin's projections of the states", "program": "our DFT code", "known_error": "In our tests on 61 crystals, our DFT code and VASP agreed within 0.05 eV on a centre and 1 point on a share nine times in ten, but another choice of orbitals often changes a share by 10 to 60% of itself, and typically moves a centre by 0.1 eV, or by 0.3 for an early metal's d and 0.7 for a metal's p."}, "notes": ["Our DFT code projects the states on free atoms' orbitals, made orthogonal by Löwdin's method, and our own script averages over energy, so counts and shares are approximate.", "A shell's centre is the mean energy of the middle 80% of its filled states, over all its element's atoms, and its marks are the means around their 10% and 90% points. Its count includes its share of the bonds, so a formally empty shell has one too.", "Energies are from the Fermi level, and states are counted down to −12 eV, or −17 for Ti 3d and Cr 3d. A shell may have gaps between its marks, so its centre is a mean and needn't be a level. Weight in a distant band can pull a mark far out, and the centre too.", "Densities of states are of both spins, and are converged to about 5%, except beside narrow peaks and in dips. Those at the Fermi level are averaged over about 0.1 eV, so beside a steep edge they take in its tail.", "The rest of the states lies in shells that aren't named, such as most elements' outer s, or in no orbital, as between the atoms. Most metals' empty p shells aren't projected on, so their neighbours' counts and shares take in part of that weight.", "The remaining notes are on the crystal's structure and ground state.", "r²SCAN puts the magnetic metals Cr, Fe and Co too low in energy beside many of their compounds, so one that has been made can seem unstable, most of all where that element is among its competing phases.", "r²SCAN can give a metal moments that are too large, or that the real one lacks, and can choose the wrong order."], "caution": "The crystal's structure or ground state is in some doubt; see the notes after the results.", "structure": {"cell": {"a": 4.779, "c": 12.159}, "sites": [["Ti", "6c", 0, 0, 0.3746], ["Cr", "9d", 0.5, 0, 0.5], ["Fe", "3a", 0, 0, 0]], "relaxed_in": "r²SCAN", "starting_structure": "a calculated one from the Alexandria database"}, "values": {"filled_shells": {"Ti 3d": {"electrons_per_atom": 2.8, "centre_eV": -1.58, "lower_mark_eV": -3.5, "upper_mark_eV": -0.5}, "Cr 3d": {"electrons_per_atom": 5.3, "centre_eV": -1.93, "lower_mark_eV": -3.6, "upper_mark_eV": -0.6}, "Fe 3d": {"electrons_per_atom": 6.7, "centre_eV": -2.53, "lower_mark_eV": -3.9, "upper_mark_eV": -0.8}}, "states_at_the_fermi_level_per_eV_per_atom": 0.58, "mean_states_per_eV_per_atom_in_ranges_from_the_fermi_level": {"−1.5 to 0 eV": 1.36, "−0.3 to 0 eV": 0.58, "0 to 0.3 eV": 0.68, "0 to 1.5 eV": 1.09}, "shares_at_the_fermi_level_percent": {"Cr 3d": 51, "Ti 3d": 27, "Fe 3d": 12, "the rest": 10}, "states_at_the_fermi_level_per_eV_per_atom_of_its_element": {"Ti 3d": 0.46, "Cr 3d": 0.58, "Fe 3d": 0.42}}, "ground_state": {"method": "r²SCAN", "program": "our DFT code", "energy_above_hull_meV_per_atom": 137, "magnetic_order": "ferrimagnetic", "kind_of_order_is_decided_in_this_method": false}, "notes_on_the_results": {"notes": ["Within 1.5 eV of the Fermi level the density of states, per eV and atom and averaged over about 0.1 eV, is highest (2.06) at the lower end of that range. Within 1.5 eV of the Fermi level it is lowest (0.56) at −0.10 eV.", "The remaining notes are on the crystal's structure and ground state.", "The magnetic order is undecided, since the lowest states are too close to rank with confidence.", "In its magnetic order, a distortion strains the crystal by up to 2.5%, which is averaged out in the structure that is given."]}, "run_times": {"this_property": ["Our DFT code, r²SCAN single point with density of states (6 atoms, 9×9×9 k-mesh, 4,624-point k-mesh for the density of states, spin-polarised): 46 s on 16 vCPUs (AMD EPYC)."]}}